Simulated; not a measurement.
{"material": "amorphous SiO₂/largely crystalline HfO₂ with an oxide layer of 75% Lu and 25% Ge", "family": "dipole layers between amorphous silica and largely crystalline hafnia", "design": {"dopant": "Ge", "codopant": "Lu", "share": 75}, "added_cations_1e14_per_cm2": {"Ge": 1.81, "Lu": 5.44}, "method": "Learned potentials made this structure. NEP89 quenched the two films, and PET-MAD relaxed them, and then, with every mass set to 25 u, melted the middle of the stack at 5000 K, held it at 3200 K for 4.5 ps, cooled it to 1400 K in 9 ps and then to 100 K, and relaxed it. r²SCAN at 500 eV (PAW, Γ point, dipole correction) then relaxed it for up to 12 steps, towards 0.12 eV/Å. Atoms tagged 0 stayed where the potentials put them, and those tagged 2 moved as one body. The undoped stacks' and crystalline oxides' values were calculated beforehand in the DFT code, with the same PAW files. A threshold shift is the vacuum step of a blank, which is the same stack with a layer of HfO₂, less this stack's.", "check_against_measurements": "This method missed its check: for six elements, differences between mean shifts were 0.32 V off, where 0.25 was allowed and predicting no change gives 0.44. That supports a large change's direction, and not its size. The other quantities are unchecked. No measured shift was compared for Ge. No measured shift was compared for Lu.", "limits": "There is no silicon channel, gate metal or fixed charge, and the layer was put at the interface by hand. The potentials have no explicit long-range electrostatics. PET-MAD's energies favour large dipoles more than r²SCAN's do, so it probably exaggerates differences between layers. The slab's free faces can set its gap. The melt's height is fixed by an assumed volume for each oxide, which the added thickness mostly repeats.", "note": "This is one small glass. Its step scatters from glass to glass by 0.6 to 1.2 V, depending on the layer, so only the mean of many is a prediction. A state's shares are as the DFT code divides it among the atoms, and another division would give other shares.", "zero_of_the_shifts": "The blank only adds HfO₂ to HfO₂, which should shift nothing, yet its vacuum step lies 0.26 ± 0.05 V from that of the stack with no layer, for an unknown cause. So the zero of these shifts is unsure by about that much, and those from the blank were mostly more negative than the measured ones. This layer's mean shift is negative from the blank and positive from the stack with no layer, so the calculation doesn't show which way it moves a threshold.", "threshold_shift_of_all_cells_V": {"mean": -0.256, "standard_error": 0.082, "cells": 127, "mean_from_the_stack_with_no_layer": 0.015}, "r2SCAN": {"vacuum_step_hafnia_less_silica_eV": -0.323, "slab_gap_eV": 3.959, "highest_filled_state_shares": {"O": 0.94, "Si": 0.0, "Hf": 0.06, "Lu": 0.0, "Ge": 0.0}, "lowest_empty_state_shares": {"O": 0.59, "Si": 0.13, "Hf": 0.19, "Lu": 0.07, "Ge": 0.02}, "threshold_shift_V": -1.236, "largest_force_left_eV_per_angstrom": 0.093, "dopants": {"Ge": {"effective_coordination_number": 3.97, "oxygen_bond_angstrom": 1.751, "share_of_its_oxygens_on_Si": 0.12, "share_of_its_oxygens_on_Hf": 0.38}, "Lu": {"effective_coordination_number": 5.0, "oxygen_bond_angstrom": 2.209, "share_of_its_oxygens_on_Si": 0.48, "share_of_its_oxygens_on_Hf": 0.44}}, "Si_O_Si_bridges": 42, "oxygens_on_one_Si": 12, "O_O_bonds": 0}, "structure_from_the_learned_potentials": {"cell_angstrom": [10.5, 10.5, 29.0], "elements": "O O Si O O O O Si Si O O Si O O O Si O O Si Si Si O O Si O O O Si O O Si Si O O O O O Si Si O O O Si Si O O Si O O Si O O O O O O O O O Si O Si Si O O O O Si Si O O Si O Hf O Hf O Hf Hf O O Hf Hf O O O O Hf O O O O O O O Hf O Hf O Hf O Hf O O Hf O O Hf O O O Hf O Hf O O O O O Hf O O O Hf O O O O Hf Hf O Hf Hf Hf O O O Hf O O O O O Hf O O Lu Ge O O O O Lu O Lu O O Lu O O Lu O O Ge Lu", "tags": "011101000101001110010010000011001100010010101110111010100001101011110111112211121121222211222112111112122111222222221111121112121221121222211222111111111111111111111", "positions_angstrom": [[2.293, 9.936, 7.133], [7.293, 0.414, 10.298], [4.383, 7.95, 13.813], [3.275, 5.26, 10.901], [10.026, 10.475, 7.338], [0.484, 0.973, 11.391], [7.614, 9.796, 6.029], [3.198, 8.731, 6.538], [0.568, 2.601, 8.606], [5.116, 2.014, 14.523], [9.346, 1.275, 5.241], [3.851, 10.215, 11.7], [1.461, 1.271, 8.614], [9.196, 4.045, 5.372], [7.955, 7.063, 12.553], [7.308, 6.715, 9.216], [7.565, 10.176, 12.624], [6.15, 9.936, 8.185], [1.002, 10.329, 8.032], [6.976, 6.316, 11.502], [3.392, 6.002, 7.414], [3.493, 7.612, 7.691], [5.802, 4.588, 15.84], [0.441, 7.893, 5.738], [5.853, 1.203, 6.223], [0.282, 7.858, 7.38], [1.754, 5.787, 7.481], [6.083, 5.442, 6.68], [6.42, 7.516, 10.488], [4.69, 0.065, 10.313], [0.398, 6.431, 8.19], [9.341, 2.633, 6.162], [3.678, 6.571, 13.182], [5.793, 5.511, 12.266], [2.081, 8.043, 5.466], [0.166, 2.857, 7.064], [4.703, 9.292, 6.056], [2.435, 4.98, 9.52], [6.062, 10.117, 6.568], [10.09, 9.16, 5.157], [3.677, 8.746, 15.086], [6.029, 2.026, 8.684], [4.113, 5.271, 12.284], [9.2, 10.286, 5.933], [0.681, 9.543, 9.459], [1.634, 3.629, 9.283], [4.73, 2.246, 13.023], [9.614, 5.577, 7.594], [0.203, 3.586, 12.047], [8.869, 5.797, 16.986], [9.849, 2.576, 9.667], [6.267, 6.156, 8.123], [5.772, 7.522, 14.559], [4.55, 5.86, 6.213], [3.684, 1.12, 12.485], [10.116, 6.56, 5.226], [7.469, 5.895, 5.907], [5.995, 3.833, 6.684], [8.076, 2.392, 7.141], [5.939, 0.531, 9.372], [4.568, 9.036, 12.588], [9.087, 5.544, 6.018], [10.066, 2.314, 11.27], [3.85, 4.76, 8.384], [0.206, 6.087, 13.756], [2.371, 9.636, 11.428], [8.507, 7.746, 9.084], [0.826, 9.913, 11.05], [6.465, 2.39, 7.166], [7.654, 5.472, 10.288], [1.111, 6.138, 9.659], [7.354, 1.067, 11.887], [6.432, 4.766, 20.229], [3.161, 3.186, 18.659], [4.616, 0.508, 21.834], [8.108, 1.769, 23.413], [1.137, 2.624, 18.172], [1.109, 0.705, 19.737], [8.427, 0.452, 16.453], [6.354, 2.92, 23.842], [2.507, 4.519, 20.057], [1.281, 2.344, 16.078], [9.854, 4.355, 22.31], [4.815, 1.94, 18.516], [4.616, 5.757, 21.828], [9.861, 0.479, 23.787], [1.105, 0.513, 21.829], [4.61, 7.017, 23.41], [3.201, 7.108, 19.921], [8.979, 9.616, 15.214], [9.864, 8.17, 23.84], [8.111, 8.485, 22.026], [4.613, 8.484, 22.021], [1.161, 7.263, 17.974], [8.5, 4.24, 13.792], [4.609, 1.77, 23.413], [5.389, 7.064, 17.531], [5.028, 6.264, 19.751], [4.475, 4.787, 18.294], [2.131, 9.383, 16.45], [8.709, 7.085, 17.968], [1.106, 1.77, 23.411], [10.24, 8.991, 11.882], [1.105, 3.237, 22.02], [1.107, 7.02, 23.406], [9.844, 1.773, 19.839], [3.9, 9.786, 17.654], [10.095, 8.449, 18.606], [6.365, 0.479, 23.784], [4.608, 3.231, 22.018], [2.858, 5.728, 23.772], [9.861, 9.607, 22.313], [8.104, 5.763, 21.829], [2.857, 4.35, 22.307], [8.106, 3.236, 22.022], [1.1, 5.76, 21.826], [2.839, 1.712, 19.968], [0.925, 10.036, 18.025], [7.993, 4.732, 17.882], [9.508, 3.194, 18.395], [3.188, 2.924, 16.622], [2.858, 8.167, 23.838], [6.645, 7.325, 19.915], [8.155, 0.505, 19.691], [3.225, 5.93, 15.972], [6.359, 5.728, 23.786], [9.749, 2.047, 16.48], [6.358, 8.169, 23.843], [4.361, 0.248, 19.543], [6.364, 9.603, 22.315], [8.116, 0.512, 21.831], [1.482, 6.27, 19.806], [8.121, 5.96, 19.773], [6.357, 4.354, 22.312], [1.778, 0.545, 15.534], [9.856, 2.921, 23.84], [2.858, 0.478, 23.78], [8.11, 7.017, 23.414], [2.857, 2.919, 23.838], [6.288, 10.228, 20.056], [9.905, 9.793, 20.2], [1.11, 8.487, 22.016], [9.855, 5.729, 23.782], [2.861, 9.603, 22.313], [0.886, 3.779, 14.747], [4.078, 3.762, 12.857], [7.009, 5.587, 14.363], [10.202, 4.406, 13.539], [8.626, 2.038, 11.917], [0.903, 8.152, 15.405], [6.061, 2.024, 12.073], [10.294, 4.982, 17.036], [5.456, 8.936, 16.42], [9.69, 4.484, 20.009], [8.231, 8.912, 10.988], [8.54, 9.801, 18.075], [8.541, 6.423, 15.536], [9.732, 8.1, 13.994], [7.855, 1.922, 18.289], [2.699, 9.792, 20.224], [5.412, 2.414, 16.485], [6.449, 0.389, 16.326], [10.055, 7.133, 20.1], [4.707, 5.64, 16.752], [1.219, 6.046, 15.734]]}, "structure_after_r2SCAN": {"cell_angstrom": [10.5, 10.5, 29.0], "elements": "O O Si O O O O Si Si O O Si O O O Si O O Si Si Si O O Si O O O Si O O Si Si O O O O O Si Si O O O Si Si O O Si O O Si O O O O O O O O O Si O Si Si O O O O Si Si O O Si O Hf O Hf O Hf Hf O O Hf Hf O O O O Hf O O O O O O O Hf O Hf O Hf O Hf O O Hf O O Hf O O O Hf O Hf O O O O O Hf O O O Hf O O O O Hf Hf O Hf Hf Hf O O O Hf O O O O O Hf O O Lu Ge O O O O Lu O Lu O O Lu O O Lu O O Ge Lu", "tags": "011101000101001110010010000011001100010010101110111010100001101011110111112211121121222211222112111112122111222222221111121112121221121222211222111111111111111111111", "positions_angstrom": [[2.293, 9.936, 7.133], [7.283, 0.374, 10.292], [4.457, 7.863, 13.719], [3.282, 5.198, 10.88], [10.026, 10.475, 7.338], [0.468, 0.865, 11.352], [7.614, 9.796, 6.029], [3.198, 8.731, 6.538], [0.568, 2.601, 8.606], [5.12, 1.912, 14.491], [9.346, 1.275, 5.241], [3.854, 10.151, 11.664], [1.461, 1.271, 8.614], [9.196, 4.045, 5.372], [8.001, 6.929, 12.491], [7.332, 6.691, 9.194], [7.538, 10.119, 12.617], [6.15, 9.936, 8.185], [1.002, 10.329, 8.032], [7.011, 6.192, 11.448], [3.392, 6.002, 7.414], [3.493, 7.612, 7.691], [5.862, 4.449, 15.718], [0.441, 7.893, 5.738], [5.853, 1.203, 6.223], [0.282, 7.858, 7.38], [1.754, 5.787, 7.481], [6.083, 5.442, 6.68], [6.435, 7.423, 10.483], [4.672, 0.047, 10.276], [0.398, 6.431, 8.19], [9.341, 2.633, 6.162], [3.744, 6.503, 13.09], [5.837, 5.361, 12.19], [2.081, 8.043, 5.466], [0.166, 2.857, 7.064], [4.703, 9.292, 6.056], [2.43, 4.97, 9.519], [6.062, 10.117, 6.568], [10.09, 9.16, 5.157], [3.743, 8.611, 14.994], [6.029, 2.026, 8.684], [4.146, 5.172, 12.243], [9.2, 10.286, 5.933], [0.706, 9.495, 9.42], [1.614, 3.634, 9.272], [4.718, 2.162, 13.005], [9.614, 5.577, 7.594], [0.254, 3.462, 11.977], [8.901, 5.617, 16.879], [9.833, 2.504, 9.641], [6.267, 6.156, 8.123], [5.855, 7.421, 14.435], [4.55, 5.86, 6.213], [3.664, 1.045, 12.459], [10.116, 6.56, 5.226], [7.469, 5.895, 5.907], [5.995, 3.833, 6.684], [8.076, 2.392, 7.141], [5.935, 0.528, 9.37], [4.609, 8.97, 12.509], [9.087, 5.544, 6.018], [10.064, 2.208, 11.234], [3.85, 4.76, 8.384], [0.289, 5.931, 13.642], [2.382, 9.546, 11.39], [8.504, 7.747, 9.065], [0.839, 9.819, 11.015], [6.465, 2.39, 7.166], [7.707, 5.41, 10.203], [1.106, 6.137, 9.655], [7.342, 1.012, 11.881], [6.393, 4.558, 20.053], [3.154, 2.977, 18.542], [4.576, 0.3, 21.673], [8.068, 1.562, 23.252], [1.142, 2.444, 18.039], [1.085, 0.511, 19.594], [8.465, 0.287, 16.291], [6.314, 2.713, 23.681], [2.493, 4.318, 19.914], [1.336, 2.156, 15.964], [9.814, 4.147, 22.15], [4.823, 1.748, 18.436], [4.575, 5.55, 21.667], [9.821, 0.271, 23.626], [1.065, 0.305, 21.668], [4.57, 6.809, 23.249], [3.138, 6.896, 19.772], [9.034, 9.41, 15.115], [9.824, 7.962, 23.679], [8.071, 8.278, 21.866], [4.573, 8.276, 21.86], [1.138, 7.068, 17.801], [8.557, 4.107, 13.709], [4.569, 1.562, 23.252], [5.362, 6.886, 17.393], [4.974, 6.056, 19.614], [4.456, 4.588, 18.133], [2.172, 9.228, 16.335], [8.676, 6.904, 17.843], [1.066, 1.562, 23.251], [10.253, 8.882, 11.819], [1.065, 3.029, 21.859], [1.067, 6.813, 23.246], [9.814, 1.578, 19.663], [3.925, 9.613, 17.532], [10.075, 8.268, 18.454], [6.325, 0.271, 23.624], [4.568, 3.024, 21.857], [2.818, 5.52, 23.611], [9.821, 9.399, 22.152], [8.064, 5.555, 21.668], [2.817, 4.143, 22.147], [8.066, 3.028, 21.861], [1.06, 5.553, 21.666], [2.811, 1.508, 19.842], [0.917, 9.847, 17.873], [7.988, 4.538, 17.708], [9.508, 3.002, 18.24], [3.224, 2.721, 16.515], [2.818, 7.96, 23.677], [6.59, 7.118, 19.775], [8.125, 0.326, 19.523], [3.263, 5.731, 15.779], [6.319, 5.52, 23.625], [9.791, 1.859, 16.341], [6.318, 7.961, 23.682], [4.338, 0.056, 19.431], [6.324, 9.395, 22.155], [8.076, 0.304, 21.67], [1.43, 6.053, 19.652], [8.069, 5.763, 19.63], [6.317, 4.146, 22.151], [1.811, 0.365, 15.386], [9.816, 2.714, 23.679], [2.818, 0.27, 23.619], [8.07, 6.81, 23.253], [2.817, 2.711, 23.677], [6.271, 10.029, 19.889], [9.867, 9.606, 20.039], [1.07, 8.279, 21.855], [9.815, 5.521, 23.621], [2.821, 9.395, 22.152], [0.922, 3.633, 14.681], [4.071, 3.672, 12.817], [7.072, 5.468, 14.286], [10.26, 4.265, 13.471], [8.638, 1.947, 11.913], [0.991, 7.99, 15.258], [6.051, 1.967, 12.046], [10.324, 4.804, 16.972], [5.511, 8.786, 16.333], [9.66, 4.294, 19.861], [8.209, 8.849, 11.022], [8.524, 9.622, 17.91], [8.648, 6.269, 15.423], [9.827, 7.916, 13.897], [7.824, 1.753, 18.1], [2.663, 9.592, 20.061], [5.522, 2.261, 16.468], [6.489, 0.237, 16.17], [10.034, 6.956, 19.948], [4.717, 5.455, 16.609], [1.255, 5.891, 15.675]]}, "run_times": ["melt and quench of 2 cells with the learned potential PET-MAD, 64 runs (165 atoms): 2,014 to 6,081 s each on 4 vCPUs (AMD EPYC, Intel Xeon).", "r²SCAN relaxation, 128 runs (165 atoms): 111 to 1,196 s each on 16 vCPUs (AMD EPYC, Intel Xeon).", "HSE06 single point, 4 runs (165 atoms): 721 to 975 s each on 16 vCPUs (AMD EPYC, Intel Xeon)."]}